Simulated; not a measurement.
{"formula": "TaW", "space_group": "Fd-3m", "property": "surface energy and work function", "of": {"face": "(1 1 0)", "termination": "TaW, with TaW at 2.28 Å beneath it as cut"}, "method": {"name": "r²SCAN on a slab", "program": "dft", "known_error": "In our r²SCAN tests, work functions were 0.2 eV too low on average and up to 0.7 (37 faces of 16 crystals), and five elements' mean surface energies within 21% of measurement; compounds' are untested."}, "notes": ["The surface stress is rough: in our test on one face of a metal, it went from 0.8 to 1.9 N/m with the mesh and the thickness.", "The cut breaks 40.8 Ta–W (2.79 to 3.22 Å), 6.8 Ta–Ta (2.79 Å) and 6.8 W–W (2.79 Å) bonds per nm², for the two new faces together.", "The slab is bare and stoichiometric. A learned potential (PET-OMat) chose its cut and starting positions, from which r²SCAN relaxed it. A reconstruction may have been missed, and no other thickness was tried.", "The values leave out spin–orbit coupling."], "values": {"surface_energy_J_per_m2": 3.01, "work_function_eV": 4.81, "tensile_surface_stress_averaged_over_directions_N_per_m": 4.4, "outer_atoms_move_out_from_slab_middle_A": {"Ta": 0.02, "W": -0.13}}, "structure": {"origin_choice": 2, "cell": {"a": 6.449}, "sites": [["Ta", "8a", 0.125, 0.125, 0.125], ["W", "8b", 0.375, 0.375, 0.375]], "relaxed_in": "r²SCAN", "starting_structure": "an ordered model of a disordered alloy, made by putting other elements into a structure from the Materials Project or the Crystallography Open Database and relaxing it with the learned potential PET-OMat", "slab": {"atoms": 28, "thickness_A": 16.0, "surface_cell": {"a": 4.56, "b": 6.45, "gamma": 90.0}}}, "ground_state": {"method": "r²SCAN", "program": "dft", "energy_above_hull_meV_per_atom": 39, "magnetic_order": "none"}, "notes_on_the_results": {"notes": ["The remaining notes are on the crystal's structure and ground state.", "The crystal lies 39 meV per atom above another structure of this formula, one from OQMD in space group Imma."]}, "run_times": {"this_property": ["The learned potential PET-OMat, first guess at the structure, which DFT may not use (4 atoms): 13 s on 4 vCPUs (Intel Xeon).", "The learned potential PET-OMat, screening and relaxations of candidate slabs, 3 runs (at most 112 atoms): from 24 s (1 face) to 51 s (8 faces) on 16 vCPUs, summing to 1.7 min.", "r²SCAN relaxation in a fixed cell, 4 runs (cell with vacuum): from 10 s (16 atoms, 64 k-points, 6 steps) to 68 s (40 atoms, 36 k-points, 7 steps) on 16 vCPUs (AMD EPYC), summing to 2.1 min.", "r²SCAN single point, 3 runs (cell with vacuum): from 23 s (20 atoms, 144 k-points) to 56 s (40 atoms, 81 k-points) on 16 vCPUs (AMD EPYC), summing to 2.0 min.", "r²SCAN single point, 5 runs: from 17 s (4 atoms, 3,024 k-points) to 44 s (4 atoms, 3,132 k-points) on 4 vCPUs, summing to 2.6 min.", "Together these used 1.7 vCPU-hours.", "These runs were for 4 cuts of its faces together."]}}